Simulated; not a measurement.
{"formula": "La3Ta0.2Sb0.8O7", "space_group": "Cmcm", "property": "random alloy", "of": {"alloy": "La3Ta1-xSbxO7", "x": 0.8}, "method": {"name": "r²SCAN on a special quasirandom cell of 110 atoms, at 0 K and without the entropy of mixing; the gap is HSE06's without spin–orbit coupling, self-consistent on one k-point, plus what a dense mesh adds in the end members, and with degenerate band edges averaged", "program": "The DFT code, and icet 4.0 for the arrangement"}, "notes": ["A point with no name holds a band edge of an end member, and in the alloy may lie on a valley's slope.", "In our tests two codes' mixing energies differed by up to 1.3 meV per atom, which here would be 0.09 eV in the interaction parameter.", "The cell holds only 2 Ta atoms, so it is a rough stand-in for a random alloy, above all for the bowing.", "The distances are means over each shared site's 6 nearest atoms.", "Coordinates of k are in the reciprocal axes of the conventional cell."], "caution": "Some of these results are doubtful; see the notes after them.", "structure": {"cell": {"a": 11.183, "b": 7.611, "c": 7.768}, "sites": [["La", "4a", 0, 0, 0], ["La", "8g", 0.2275, 0.2969, 0.25], [{"Ta": 0.2, "Sb": 0.8}, "4b", 0, 0.5, 0], ["O", "4c", 0, 0.4275, 0.25], ["O", "8g", 0.1304, 0.0239, 0.25], ["O", "16h", 0.1243, 0.3164, 0.5342]], "relaxed_in": "r²SCAN", "starting_structure": "one between the relaxed La3TaO7 and La3SbO7, both begun in the structure of La3TaO7, which is a calculated one from the Materials Project"}, "values": {"band_gap_eV": 4.82, "band_gap_with_spin_orbit_eV": 4.82, "gap_type": "indirect", "valence_top_at": "zone-boundary point k = (1, 0, 0)", "conduction_bottom_at": "Γ", "least_direct_gap_eV": 5.26, "gaps_to_the_conduction_edge_at_other_points_eV": {"near k = (0, 0.31, 0)": 5.1}, "bowing_at_this_x_eV": -0.72, "bowing_with_spin_orbit_eV": -0.77, "end_members_gaps_in_this_structure_eV": {"La3TaO7": 5.03, "La3SbO7": 4.62}, "mixing_energy_meV_per_atom": -0.3, "interaction_parameter_eV_per_shared_site": -0.017, "formation_energy_eV_per_atom": -3.256, "density_g_per_cm3": 6.65, "volume_Å3_per_atom": 15.03, "volume_above_vegards_law_percent": 0.0, "mean_nearest_neighbour_distances_Å": {"Ta–O": 2.0, "Sb–O": 2.0}}, "ground_state": {"method": "r²SCAN", "program": "dft", "energy_above_hull_meV_per_atom": 0}, "notes_on_the_results": {"notes": ["The gap lies 0.1 eV above the line between the end members', and may be too wide by about as much, since so small a cell lacks the larger clusters that would narrow it. The bowing is in the same doubt.", "The structure is the supercell's average, in La3TaO7's symmetry, and the atoms lie up to 0.05 Å from its sites. A learned potential took the relaxation's first steps, and DFT finished it.", "The formation energy is relative to double hcp La, rhombohedral Sb, bcc Ta and O₂ molecules."], "on_the_method": {"known_error": "In our tests on 35 oxides of early transition metals to which it gave over 4 eV, HSE06's gap was always wider than the measured one, mostly an edge of absorption, by 1.0 eV on average."}}, "run_times": {"this_property": ["r²SCAN single point, 3 runs (22 atoms): from 13 s (36 k-points, spin-polarised) to 28 s (128 k-points) on 4 vCPUs, summing to 56 s.", "r²SCAN relaxation (22 atoms, 36 k-points, 5 steps): 5 s on 16 vCPUs (AMD EPYC).", "r²SCAN single point with band energies, 2 runs (22 atoms, 36 k-points): 5 s (bands at 32 k-points) and 7 s (bands at 55 k-points) on 16 vCPUs (AMD EPYC).", "r²SCAN+SOC single point with band energies (22 atoms, 3×3×3 k-mesh, bands at 12 k-points): 11 s on 16 vCPUs (AMD EPYC).", "The learned potential PET-MAD, first guess at the structure, which DFT may not use (22 atoms): 13 s on 4 vCPUs (AMD EPYC).", "r²SCAN single point, 4 runs (22 atoms): from 32 s (40 k-points) to 45 s (128 k-points) on 4 vCPUs (Intel Xeon), summing to 2.6 min.", "r²SCAN relaxation, 2 runs: 5 s (22 atoms, 36 k-points, 5 steps) and 2.2 min (110 atoms, 2×2×2 k-mesh, 6 steps) on 16 vCPUs.", "r²SCAN single point with band energies, 2 runs: 6 s (22 atoms, 36 k-points, bands at 55 k-points) and 28 s (110 atoms, 1 k-point, bands at 6 k-points) on 16 vCPUs (AMD EPYC).", "r²SCAN single point with band energies, 4 runs (22 atoms): from 18 s (5 k-points, bands at 6 k-points) to 25 s (36 k-points, bands at 10 k-points) on 4 vCPUs (Intel Xeon), summing to 84 s.", "The learned potential PET-MAD, relaxations of the shaken end members, with the choice of their supercell (110 atoms): 76 s on 4 vCPUs (AMD EPYC).", "HSE06 single point with band energies, 4 runs (22 atoms, bands at 6 k-points): from 31 s (3×3×3 k-mesh) to 59 s (5 k-points) on 16 vCPUs (Intel Xeon), summing to 3.0 min.", "icet and the learned potential PET-MAD, search for a special quasirandom structure, and its relaxation to start DFT from (110 atoms): 50 s on 4 vCPUs (AMD EPYC).", "r²SCAN+SOC single point with band energies, 3 runs: from 12 s (22 atoms, 5 k-points, bands at 6 k-points) to 3.0 min (110 atoms, 1 k-point, bands at 2 k-points) on 16 vCPUs (Intel Xeon), summing to 3.5 min.", "HSE06 single point with unfolded bands (110 atoms, 1 k-point, bands at 5 k-points): 65 min on 16 vCPUs (Intel Xeon).", "Together these used 20 vCPU-hours.", "Of these, the runs added for a random alloy's supercell (methods run: r²SCAN, a learned potential, HSE06, r²SCAN+SOC) used 20 vCPU-hours.", "A calculation may also rest on runs that weren't added for it.", "Its runs, timed or not, include those on its pure end members."]}}